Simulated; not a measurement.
{"formula": "Ti3AlC2", "space_group": "P6_3/mmc", "property": "the elastic constants, and the bulk, shear and Young's moduli", "method": {"name": "small strains, starting from the crystal as relaxed in r²SCAN+D4", "program": "our DFT code", "run_in": "r²SCAN+D4", "as_run": ["Our DFT code strained the relaxed crystal, in r²SCAN+D4."], "in_general": "The cell is strained slightly along each independent direction, its atoms are relaxed, and the elastic constants are read from the stresses, in the ground state's own method and magnetic order. The moduli are Hill's means for a dense polycrystal at 0 K. They say how a perfect crystal gives at first, and nothing of when it yields or breaks. Our DFT code, VASP or ABINIT gives the forces and stresses, and our own scripts fit the constants to them. Outside our DFT code they also relax the atoms, and they correct VASP's stress for its cutoff."}, "notes": ["Our DFT code strained the relaxed crystal, in r²SCAN+D4."], "structure": {"cell": {"a": 3.062, "c": 18.582}, "sites": [["Ti", "2a", 0, 0, 0], ["Ti", "4f", "1/3", "2/3", 0.1273], ["Al", "2b", 0, 0, 0.25], ["C", "4f", "1/3", "2/3", 0.5695]], "relaxed_in": "r²SCAN+D4", "starting_structure": "a calculated one from the Materials Project"}, "values": {"bulk_modulus_in_GPa": 171, "shear_modulus_in_GPa": 141, "Young's_modulus_in_GPa": 331}, "notes_on_the_results": {"notes": ["Elastic constants in GPa (atoms relaxed under strains of about 2%, x along a and y in the plane of a and b): C₁₁ = 386, C₁₂ = 81.0, C₁₃ = 72.4, C₃₃ = 324, C₄₄ = 132.", "A polycrystal, by Hill's mean: bulk modulus 171 GPa, shear modulus 141 GPa, Young's modulus 331 GPa, Poisson's ratio 0.18.", "A scan of these strained cells with the program dftd4 found no sharp step in D4."]}, "run_times": {"this_calculation": ["Our DFT code, r²SCAN+D4 relaxation in a fixed cell for the elastic constants, 5 runs (12 atoms, 1,936 k-points): from 16 s (3 steps) to 1.9 min (5 steps) on 16 vCPUs, summing to 5.1 min.", "dftd4, D4 dispersion coefficients under strain (12 atoms): 2 s on 4 vCPUs (Intel Xeon).", "Together these used 82 vCPU-minutes."]}}